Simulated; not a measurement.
{"formula": "Ge4Te3Se", "space_group": "R3m", "property": "point defect", "of": {"defect": "Se vacancy"}, "method": {"name": "DD-RSH-CAM supercell at one k-point, with the atoms held where r²SCAN+rVV10 left them after a search in PBEsol, and corrected for its size", "program": "VASP 6.6.1, with our DFT code for the band gap and the permittivities, and pydefect 0.10.1 for the correction", "known_error": "Seven anion vacancies' levels were 0.2 eV from measured ones on average."}, "notes": ["Those differ slightly, which adds to the error of any difference between the runs, and can by itself fail a check.", "Charges from +2 to 0 were calculated, in a supercell of 48 atoms whose images lie 10.2 Å apart. There, at one mean-value k-point, away from Γ, VASP relaxed eight defect structures with PBEsol, and then, with r²SCAN+rVV10, the best at each charge that the defect held. A relaxation stops, often at its first step in the second functional, once it is predicted to gain under 4 meV more in the first or 8 meV in the second, and that gain is counted. One that runs out of steps may have up to 50 meV left. The size correction (after Kumagai and Oba) uses a static permittivity of 38 to 106 by axis, from our DFT code's perturbation theory with r²SCAN. That functional gives this crystal a direct gap of only 0.35 eV, so the permittivity is a rough one, from a coarse k-mesh that avoids the points of high symmetry.", "Only the nearest neighbours are listed, so longer bonds may be left out.", "The remaining notes are on the crystal's structure and ground state.", "The ground state's two gaps alone don't show whether spin–orbit coupling has inverted the bands."], "caution": "Some of these results are doubtful; see the notes after them.", "values": {"host_band_gap_eV": 0.35, "stable_charges": null, "transition_levels": [{"charges": "+2/0", "above_valence_band_eV": 0.08, "below_conduction_band_eV": 0.27}]}, "structure": {"cell": {"a": 8.236, "c": 10.785}, "sites": [["Ge", "3a", 0, 0, 0], ["Ge", "9b", 0.1575, 0.8425, 0.3335], ["Te", "9b", 0.1664, 0.8336, 0.802], ["Se", "3a", 0, 0, 0.4559]], "relaxed_in": "r²SCAN+rVV10", "starting_structure": "an ordered model of a disordered alloy, made by putting other elements into a structure from the Materials Project or the Crystallography Open Database and relaxing it with the learned potential PET-OMat"}, "ground_state": {"method": "r²SCAN+rVV10", "program": "our DFT code", "energy_above_hull_meV_per_atom": 47, "magnetic_order": "none"}, "notes_on_the_results": {"notes": ["VASP then ran DD-RSH-CAM on three of the defect's structures and on the perfect cell, with the atoms held. Those are the states that were stable in r²SCAN or might become so, and the hybrid hasn't tested any other charge. The valence-band top is the perfect cell's highest level, moved by r²SCAN's step from its k-point to the true top, and the gap of 0.3 eV is DD-RSH-CAM's by our DFT code. These values leave out spin–orbit coupling, which narrows the ground state's gap by 0.06 eV. DD-RSH-CAM's share of exact exchange falls from 100% at short range to 3% at long range, which is the inverse of the crystal's electronic permittivity, and is half way between at 0.4 Å.", "The study in r²SCAN has these doubts. A separate search, for the crystal's doping limits, found this defect lower, with a formation energy at the valence-band top of 0.97 eV at a charge of −2 and 0.93 eV at −3. So which charges are stable isn't settled, nor is any level or energy that this undercuts. The hybrid ran only on its structures, so a level beside a charge of −2 and −3 isn't settled here either.", "As the Fermi level rises through the gap, the defect's charge seems to go from +2 to 0. (+2/0) lies 0.08 eV above the valence-band top and 0.27 eV below the conduction-band bottom. It takes more than one electron at once, but there the charge +1 lies 0.10 eV higher, so near that a negative U isn't shown. No negative state was found to be stable in the gap.", "Counting from the valence-band top, the study from r²SCAN+rVV10's energies, in HSE06's gap of 0.5 eV, has no level in the gap.", "At a charge of +2, one Ge atom nearby moves 1.8 Å, and then has 3 Te at 2.78 to 2.86 Å and 4 Ge at 2.89 to 3.13 Å, while 2 other Ge atoms move 1.0 to 1.1 Å towards the site. At a charge of 0, one Ge atom nearby moves 1.1 Å towards the site, and then has 3 Te at 2.78 to 3.32 Å and 2 Ge at 2.83 Å, while one other Ge atom moves 0.8 Å towards the site.", "No run was made at a negative charge, since the search stops where PBEsol shows no level of the defect's own for more electrons, so such a state isn't ruled out. That near the valence-band top, and at so high a charge, (+2/0) may not lie in the gap at all, given the error of the correction for the cell's size.", "The remaining notes are on the crystal's structure and ground state.", "In r²SCAN+rVV10, a gap as narrow as this crystal's is often half the real one, or less."]}, "run_times": {"this_property": ["Our DFT code, r²SCAN DFPT permittivity and Born charges with their ground state (8 atoms, 196 k-points, 2,000-point k-mesh for the density and further k-points of its own for the field's response): 3.4 min on 16 vCPUs (AMD EPYC).", "Our DFT code, RPA@r²SCAN dielectric matrix at one q-point with its ground state (8 atoms, 4 k-points, 881 empty bands, 150 eV screening cutoff): 13 s on 16 vCPUs (Intel Xeon).", "Our DFT code, DD-RSH-CAM single point (8 atoms, 80 k-points): 55 s on 16 vCPUs (AMD EPYC).", "Our DFT code, DD-RSH-CAM's screened stand-in single point with band energies (8 atoms, 80 k-points, bands at 4 k-points): 70 s on 16 vCPUs (AMD EPYC).", "Our DFT code, r²SCAN single point, 2 runs (8 atoms): 6 s (54 k-points) and 7 s (196 k-points) on 4 vCPUs (AMD EPYC).", "Our DFT code, r²SCAN single point with band energies, 4 runs (8 atoms, 108 k-points): from 9 s (bands at 28 k-points) to 20 s (bands at 101 k-points) on 4 vCPUs (AMD EPYC), summing to 49 s.", "Our DFT code, HSE06 single point with band energies (8 atoms, 80 k-points, bands at 3 k-points): 69 s on 16 vCPUs (AMD EPYC).", "Our DFT code, r²SCAN DFPT permittivity and Born charges with their ground state (8 atoms, 50 k-points): 2.4 min on 4 vCPUs (AMD EPYC).", "Our DFT code, r²SCAN DFPT Γ-point phonons with their ground state (8 atoms, 50 k-points): 22 s on 16 vCPUs (AMD EPYC).", "pydefect, finite-size charge corrections, 9 runs: 2 s each on 4 vCPUs (Intel Xeon), summing to 18 s.", "Its runs, timed or not, include those on the perfect crystal, and the semilocal search for the defect's structures."]}}